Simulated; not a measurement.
{"material": "amorphous Al₃₅La₃₅Zr₃₀ oxide", "family": "optical oxide films and glasses", "design": {"base": "Zr", "second": "La", "second_percent": 35, "third": "Al", "third_percent": 35, "fourth": null, "fourth_percent": 0}, "nominal_atomic_percent": {"Al": 13.21, "La": 13.21, "O": 62.26, "Zr": 11.32}, "method": "One cell of this glass, which learned potentials quenched from the melt and DFT then relaxed. One cell's values scatter about the glass's. Springs kept the hot anions from pairing. So fast a quench leaves more disorder than a real glass has, and the composition may really crystallise or unmix. VASP then calculated the cells in r²SCAN+rVV10 at one k-point, without spin. A cell counts as relaxed if no force is over 0.15 eV/Å. A learned potential proposes how the ions follow a strain or a field, and directions in which it slides are pinned. That can leave one cell's modulus a fifth too high. The moduli are Voigt's averages, an upper bound. Neighbours are counted within 1.32 times the cation's usual distance to its three nearest anions, and their means are over the cations. The mean bond length averages each kind of bond's median. The formation energy is from the elements' crystals and molecules, whose runs had their own cutoff and k-meshes, with no correction. The electrons' responses are plain r²SCAN's. The spectrum is of independent electrons on a finer mesh, with the empty bands raised by HSE06's shift. Tauc's line is fitted where α is 30,000 to 200,000 per cm, and no gap is given where it ends well below the cells' lowest transitions. The index is at 633 nm, from ε∞ in a finite field, with that spectrum's dispersion.", "check_against_measurements": {"summary": "Against measurements on dense films and bulk glasses of oxides and oxynitrides, this method's mean error, and its root-mean-square error in a change, were: density 1% low and 5% (45 cases); Young's modulus 18% low and 21% (29 cases); index 1% high and 3% (34 cases); dielectric constant κ 3% low and 37% (76 cases); Tauc gap 13% low and 23% (31 cases, and 1 with no value). Over amorphous materials of all sorts, they were 1% high and 2% for 50 bond lengths, and 1% high and 13% for 53 coordination numbers. No formation energy or thermal conductivity was compared.", "properties": {"density": {"bar": "met", "least_change_taken_as_resolved": "12%"}, "Young's modulus": {"bar": "missed, with an error in a change of 21% (23% among films), against a bar of 11% and 64% for predicting no change", "least_change_taken_as_resolved": "26%"}, "refractive index": {"bar": "missed, with an error in a change of 4.1% among films, against a bar of 3.5% and 19% for predicting no change", "least_change_taken_as_resolved": "7%"}, "dielectric constant κ": {"bar": "missed, with an error in a change of 37% (45% among films), against a bar of 15% and 90% for predicting no change", "least_change_taken_as_resolved": "57%"}, "Tauc gap": {"bar": "missed, with an error in a change of 23%, against a bar of 9% and 39% for predicting no change", "least_change_taken_as_resolved": "26%"}, "mean bond length": {"bar": "missed, with an error in a change of 2.7% among films, against a bar of 2% and 22% for predicting no change", "least_change_taken_as_resolved": "4%"}, "mean coordination number": {"bar": "missed, with an error in a change of 13% (15% among films), against a bar of 10% and 69% for predicting no change", "least_change_taken_as_resolved": "17%"}}}, "known_limit": "In the comparison with measurements, five of nine films with much La or Zr had a calculated κ of 1.6 to 1.8 times the measured one, though two of LaLuO₃ had a third too little. So a rise in κ that comes from adding either may not be real.", "atoms_in_the_cell": {"Al": 13, "La": 13, "O": 61, "Zr": 11}, "density_g_per_cm3": 5.072, "youngs_modulus_gpa": 104.702, "mean_coordination": 5.784, "mean_bond_length_angstrom": 2.19, "formation_energy_ev_per_atom": -3.552, "bulk_modulus_gpa": 109.432, "shear_modulus_gpa": 39.052, "failures": [], "structure_from_the_learned_potential": {"cubic_cell_side_angstrom": 11.08, "positions_angstrom": {"Al": [[10.232, 9.387, 3.463], [5.137, 5.144, 5.916], [2.773, 1.633, 6.657], [8.204, 7.806, 10.486], [9.339, 5.241, 9.29], [9.182, 0.834, 5.364], [3.523, 0.343, 9.713], [2.258, 2.313, 0.858], [0.699, 6.653, 7.605], [10.15, 5.857, 1.012], [4.575, 3.224, 8.191], [5.059, 1.307, 1.137], [4.743, 4.094, 0.213]], "La": [[7.385, 4.053, 1.821], [7.362, 7.603, 6.548], [0.65, 9.146, 10.649], [7.905, 3.612, 6.228], [9.051, 0.289, 1.167], [1.907, 0.051, 3.086], [6.645, 10.697, 3.801], [4.505, 2.629, 4.034], [0.565, 9.622, 6.705], [4.543, 8.843, 0.64], [0.441, 1.658, 8.721], [2.197, 5.564, 9.927], [7.536, 2.45, 9.679]], "O": [[1.578, 2.992, 7.231], [5.537, 8.232, 2.928], [2.898, 3.834, 0.281], [3.604, 6.575, 1.478], [5.617, 2.547, 0.052], [9.748, 2.445, 4.833], [0.027, 10.429, 8.967], [0.501, 10.043, 4.455], [10.933, 5.772, 8.847], [4.711, 0.039, 0.018], [2.857, 9.701, 9.972], [2.016, 1.135, 10.639], [3.034, 7.398, 3.9], [4.41, 1.174, 6.017], [5.638, 7.947, 8.172], [9.0, 9.049, 7.27], [6.367, 4.976, 10.917], [0.072, 7.698, 3.241], [4.545, 10.509, 8.378], [9.836, 5.107, 2.613], [3.509, 1.64, 1.929], [7.236, 0.285, 8.658], [3.626, 4.869, 4.433], [11.032, 7.2, 6.141], [6.198, 5.417, 7.401], [5.946, 9.656, 5.85], [1.461, 7.932, 8.587], [8.786, 8.152, 3.815], [9.888, 0.594, 6.959], [9.026, 7.218, 0.889], [2.232, 9.097, 1.555], [0.72, 6.454, 0.7], [0.921, 2.314, 2.058], [7.431, 9.825, 1.784], [3.959, 7.116, 9.854], [3.582, 1.825, 8.562], [6.559, 7.77, 0.018], [1.774, 0.342, 7.22], [2.095, 5.682, 7.256], [5.281, 6.813, 5.235], [0.442, 4.747, 4.548], [3.027, 8.813, 6.465], [10.736, 10.078, 1.836], [7.41, 1.056, 5.668], [4.983, 4.268, 2.051], [4.433, 4.513, 9.419], [8.622, 5.761, 5.537], [9.06, 9.297, 10.278], [9.123, 2.471, 2.107], [9.459, 4.703, 10.972], [6.204, 1.454, 2.465], [6.163, 2.521, 7.817], [8.128, 6.599, 9.181], [2.326, 2.28, 4.91], [8.827, 3.854, 8.367], [9.113, 10.822, 3.962], [9.416, 1.152, 10.057], [3.984, 10.353, 3.781], [6.159, 4.125, 4.835], [6.839, 6.02, 2.777], [4.059, 3.906, 6.657]], "Zr": [[3.677, 8.652, 8.371], [1.853, 7.354, 2.308], [10.189, 6.368, 4.517], [5.832, 6.212, 9.323], [4.238, 8.699, 4.906], [10.604, 3.222, 3.199], [9.037, 10.496, 8.6], [7.505, 7.829, 2.235], [2.072, 4.3, 5.784], [4.754, 6.077, 3.118], [5.866, 0.369, 7.116]]}}, "structure_relaxed_by_dft": {"cubic_cell_side_angstrom": 11.063, "positions_angstrom": {"Al": [[10.222, 9.378, 3.456], [5.115, 5.131, 5.9], [2.792, 1.683, 6.711], [8.193, 7.77, 10.459], [9.338, 5.216, 9.251], [9.154, 0.835, 5.35], [3.512, 0.338, 9.686], [2.247, 2.309, 0.852], [0.712, 6.671, 7.581], [10.127, 5.82, 0.995], [4.613, 3.236, 8.191], [5.058, 1.316, 1.133], [4.729, 4.112, 0.234]], "La": [[7.353, 4.02, 1.857], [7.346, 7.579, 6.534], [0.63, 9.116, 10.627], [7.893, 3.613, 6.21], [9.019, 0.292, 1.177], [1.907, 11.048, 3.002], [6.62, 10.682, 3.8], [4.465, 2.617, 4.045], [0.58, 9.644, 6.702], [4.547, 8.828, 0.645], [0.385, 1.678, 8.696], [2.192, 5.519, 9.863], [7.53, 2.451, 9.669]], "O": [[1.608, 3.063, 7.33], [5.523, 8.196, 2.91], [2.885, 3.83, 0.277], [3.613, 6.539, 1.465], [5.616, 2.567, 0.061], [9.719, 2.449, 4.832], [0.007, 10.422, 8.956], [0.498, 10.06, 4.448], [10.928, 5.756, 8.803], [4.707, 0.047, 0.016], [2.848, 9.688, 9.961], [2.014, 1.151, 10.595], [3.018, 7.377, 3.885], [4.395, 1.173, 6.002], [5.617, 7.935, 8.156], [8.974, 9.036, 7.241], [6.346, 4.999, 10.941], [0.081, 7.707, 3.221], [4.522, 10.475, 8.356], [9.846, 5.092, 2.603], [3.504, 1.641, 1.92], [7.198, 0.27, 8.662], [3.632, 4.884, 4.469], [11.047, 7.214, 6.109], [6.18, 5.402, 7.384], [5.926, 9.636, 5.836], [1.437, 7.945, 8.582], [8.778, 8.149, 3.811], [9.857, 0.599, 6.952], [9.007, 7.183, 0.881], [2.223, 9.041, 1.537], [0.711, 6.418, 0.669], [0.922, 2.281, 2.056], [7.385, 9.795, 1.769], [3.934, 7.096, 9.839], [3.658, 1.815, 8.547], [6.543, 7.746, 11.045], [1.78, 0.39, 7.264], [2.142, 5.731, 7.266], [5.269, 6.804, 5.227], [0.454, 4.747, 4.54], [3.001, 8.812, 6.444], [10.715, 10.068, 1.826], [7.383, 1.053, 5.652], [4.947, 4.247, 2.07], [4.446, 4.507, 9.417], [8.626, 5.754, 5.525], [9.049, 9.261, 10.258], [9.114, 2.464, 2.101], [9.435, 4.671, 10.933], [6.2, 1.47, 2.465], [6.193, 2.531, 7.796], [8.123, 6.567, 9.148], [2.3, 2.339, 4.979], [8.86, 3.806, 8.342], [9.095, 10.805, 3.95], [9.377, 1.137, 10.051], [3.994, 10.326, 3.734], [6.145, 4.12, 4.804], [6.843, 6.004, 2.784], [4.058, 3.88, 6.66]], "Zr": [[3.652, 8.629, 8.357], [1.853, 7.284, 2.285], [10.194, 6.367, 4.501], [5.819, 6.209, 9.321], [4.22, 8.674, 4.897], [10.607, 3.208, 3.205], [9.006, 10.468, 8.588], [7.504, 7.809, 2.239], [2.07, 4.322, 5.801], [4.76, 6.064, 3.119], [5.845, 0.37, 7.113]]}}, "run_times": ["melt and quench on the learned potential PET-MAD-S 1.6 (with VASP's single points, to correct its pressure), 6 runs (98 to 101 atoms): 4,316 to 8,583 s each on 4 vCPUs (AMD EPYC, Intel Xeon).", "r²SCAN+rVV10 relaxation in VASP, 6 runs (98 to 101 atoms): 585 to 1,333 s each on 16 vCPUs (AMD EPYC).", "r²SCAN response to a field in VASP, 4 runs (98 to 101 atoms): 1,502 to 2,922 s each on 16 vCPUs (AMD EPYC, Intel Xeon).", "r²SCAN+rVV10 force constants in VASP, 4 runs (98 to 101 atoms): 592 to 876 s each on 16 vCPUs (AMD EPYC, Intel Xeon).", "r²SCAN+rVV10 elastic constants in VASP, 6 runs (98 to 101 atoms): 1,329 to 1,746 s each on 16 vCPUs (AMD EPYC, Intel Xeon).", "HSE06 levels in VASP, 4 runs (98 to 101 atoms): 287 to 410 s each on 16 vCPUs (AMD EPYC, Intel Xeon).", "r²SCAN optical spectrum in VASP, 4 runs (98 to 101 atoms): 823 to 1,177 s each on 16 vCPUs (AMD EPYC, Intel Xeon)."]}